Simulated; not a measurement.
{"series": "Ions by the loss of Cl from GeClₙI, in the gas", "what_changes": "the number of Cl ligands, n", "about": "These values are gathered from the members' own records, and the series may have further members that aren't given here. A pair of members is compared in the methods that have both. The methods disagree on it if two put it in opposite orders, each by more than any stated margin, and it's otherwise too close to tell if one is within that margin. Signs are counted likewise. A percentage is null where the mean size is within the margin. Agreement between methods doesn't show that they're right.", "quantities": [{"quantity": "the threshold at 0 K of dissociative attachment, with the electron on what is lost, in eV", "methods_and_checks": ["A threshold is the least energy that an electron has to bring for the parts at rest, with no barrier or resonance calculated, and a negative one means that the step gives out energy. Single points in PySCF, in a triple-zeta basis with diffuse functions (quadruple zeta for CCSD(T)), on ωB97X-D3(BJ) structures, with a shared spin–orbit shift and, unless the value is vertical, zero-point energy. A member may never have been made. Each ion has the lowest form that any start reached. Other isomers weren't searched for, and may lie lower. Thresholds of attachment aren't checked against measurements."], "members": [{"member": "e⁻ + GeClI → GeI + Cl⁻", "ωB97M-V": 0.35, "PBE0-D3(BJ)": 0.42, "r²SCAN-D4": 0.41, "B2GP-PLYP-D3(BJ)": 0.4, "CCSD(T)": 0.36}, {"member": "e⁻ + GeCl2I → GeClI + Cl⁻", "ωB97M-V": -1.52, "PBE0-D3(BJ)": -1.34, "r²SCAN-D4": -1.3, "B2GP-PLYP-D3(BJ)": -1.44, "CCSD(T)": -1.48}, {"member": "e⁻ + GeCl3I → GeCl2I + Cl⁻", "ωB97M-V": 0.07, "PBE0-D3(BJ)": 0.08, "r²SCAN-D4": 0.0, "B2GP-PLYP-D3(BJ)": 0.14, "CCSD(T)": 0.19}], "agreement": {"margin": 0.05, "all methods": {"on_each_member's_sign": {"agree": 2, "disagree": 0, "too_close_to_tell": 1}, "on_each_pair's_order": {"agree": 3, "disagree": 0}}, "PBE0-D3(BJ) against ωB97M-V": {"on_each_member's_sign": {"agree": 3, "disagree": 0}, "on_each_pair's_order": {"agree": 3, "disagree": 0}, "mean_difference": 0.0867, "mean_absolute_difference_as_percent_of_the_mean_size": 13.4, "mean_absolute_difference_in_changes_between_members_as_percent_of_their_mean_size": 9.1}, "r²SCAN-D4 against ωB97M-V": {"on_each_member's_sign": {"agree": 2, "disagree": 0, "too_close_to_tell": 1}, "on_each_pair's_order": {"agree": 3, "disagree": 0}, "mean_difference": 0.07, "mean_absolute_difference_as_percent_of_the_mean_size": 18.0, "mean_absolute_difference_in_changes_between_members_as_percent_of_their_mean_size": 15.5}, "B2GP-PLYP-D3(BJ) against ωB97M-V": {"on_each_member's_sign": {"agree": 3, "disagree": 0}, "on_each_pair's_order": {"agree": 3, "disagree": 0}, "mean_difference": 0.0667, "mean_absolute_difference_as_percent_of_the_mean_size": 10.3, "mean_absolute_difference_in_changes_between_members_as_percent_of_their_mean_size": 1.6}, "CCSD(T) against ωB97M-V": {"on_each_member's_sign": {"agree": 3, "disagree": 0}, "on_each_pair's_order": {"agree": 3, "disagree": 0}, "mean_difference": 0.0567, "mean_absolute_difference_as_percent_of_the_mean_size": 8.8, "mean_absolute_difference_in_changes_between_members_as_percent_of_their_mean_size": 5.9}}}, {"quantity": "the threshold at 0 K of dissociative ionisation, in eV", "methods_and_checks": ["A threshold is the least energy that an electron has to bring for the parts at rest, with no barrier or resonance calculated, and a negative one means that the step gives out energy. Single points in PySCF, in a triple-zeta basis with diffuse functions (quadruple zeta for CCSD(T)), on ωB97X-D3(BJ) structures, with a shared spin–orbit shift and, unless the value is vertical, zero-point energy. A member may never have been made. Each ion has the lowest form that any start reached. Other isomers weren't searched for, and may lie lower. The check that follows covers only the members that are marked as within it. On 16 measured thresholds of dissociative ionisation (of halomethanes, three hydrides and three carbonyls), ωB97M-V is off by a mean of 0.25 eV (2.1%), which passes the limit of 3% that was set beforehand, as do its trends."], "members": [{"member": "e⁻ + GeClI → GeI⁺ + Cl + 2 e⁻", "ωB97M-V": 11.14, "PBE0-D3(BJ)": 11.19, "r²SCAN-D4": 11.28, "B2GP-PLYP-D3(BJ)": 11.06, "CCSD(T)": 11.07}, {"member": "e⁻ + GeCl2I → GeClI⁺ + Cl + 2 e⁻", "ωB97M-V": 11.5, "PBE0-D3(BJ)": 11.52, "r²SCAN-D4": 11.57, "B2GP-PLYP-D3(BJ)": 11.44, "CCSD(T)": 11.48}, {"member": "e⁻ + GeCl3I → GeCl2I⁺ + Cl + 2 e⁻", "ωB97M-V": 11.82, "PBE0-D3(BJ)": 11.78, "r²SCAN-D4": 11.8, "B2GP-PLYP-D3(BJ)": 11.73, "CCSD(T)": 11.79}], "agreement": {"margin": 0.05, "all methods": {"on_each_member's_sign": {"agree": 3, "disagree": 0}, "on_each_pair's_order": {"agree": 3, "disagree": 0}}, "PBE0-D3(BJ) against ωB97M-V": {"on_each_member's_sign": {"agree": 3, "disagree": 0}, "on_each_pair's_order": {"agree": 3, "disagree": 0}, "mean_difference": 0.01, "mean_absolute_difference_as_percent_of_the_mean_size": 0.3, "mean_absolute_difference_in_changes_between_members_as_percent_of_their_mean_size": 13.2}, "r²SCAN-D4 against ωB97M-V": {"on_each_member's_sign": {"agree": 3, "disagree": 0}, "on_each_pair's_order": {"agree": 3, "disagree": 0}, "mean_difference": 0.0633, "mean_absolute_difference_as_percent_of_the_mean_size": 0.7, "mean_absolute_difference_in_changes_between_members_as_percent_of_their_mean_size": 23.5}, "B2GP-PLYP-D3(BJ) against ωB97M-V": {"on_each_member's_sign": {"agree": 3, "disagree": 0}, "on_each_pair's_order": {"agree": 3, "disagree": 0}, "mean_difference": -0.0767, "mean_absolute_difference_as_percent_of_the_mean_size": 0.7, "mean_absolute_difference_in_changes_between_members_as_percent_of_their_mean_size": 4.4}, "CCSD(T) against ωB97M-V": {"on_each_member's_sign": {"agree": 3, "disagree": 0}, "on_each_pair's_order": {"agree": 3, "disagree": 0}, "mean_difference": -0.04, "mean_absolute_difference_as_percent_of_the_mean_size": 0.3, "mean_absolute_difference_in_changes_between_members_as_percent_of_their_mean_size": 7.4}}}, {"quantity": "the threshold at 0 K of dissociative attachment, with the electron on what remains, in eV", "methods_and_checks": ["A threshold is the least energy that an electron has to bring for the parts at rest, with no barrier or resonance calculated, and a negative one means that the step gives out energy. Single points in PySCF, in a triple-zeta basis with diffuse functions (quadruple zeta for CCSD(T)), on ωB97X-D3(BJ) structures, with a shared spin–orbit shift and, unless the value is vertical, zero-point energy. A member may never have been made. Each ion has the lowest form that any start reached. Other isomers weren't searched for, and may lie lower. Thresholds of attachment aren't checked against measurements."], "members": [{"member": "e⁻ + GeClI → GeI⁻ + Cl", "ωB97M-V": 2.48, "PBE0-D3(BJ)": 2.42, "r²SCAN-D4": 2.39, "B2GP-PLYP-D3(BJ)": 2.48, "CCSD(T)": 2.36}, {"member": "e⁻ + GeCl2I → GeClI⁻ + Cl", "ωB97M-V": 0.38, "PBE0-D3(BJ)": 0.47, "r²SCAN-D4": 0.52, "B2GP-PLYP-D3(BJ)": 0.43, "CCSD(T)": 0.36}, {"member": "e⁻ + GeCl3I → GeCl2I⁻ + Cl", "ωB97M-V": -0.19, "PBE0-D3(BJ)": -0.12, "r²SCAN-D4": -0.12, "B2GP-PLYP-D3(BJ)": -0.12, "CCSD(T)": -0.11}], "agreement": {"margin": 0.05, "all methods": {"on_each_member's_sign": {"agree": 3, "disagree": 0}, "on_each_pair's_order": {"agree": 3, "disagree": 0}}, "PBE0-D3(BJ) against ωB97M-V": {"on_each_member's_sign": {"agree": 3, "disagree": 0}, "on_each_pair's_order": {"agree": 3, "disagree": 0}, "mean_difference": 0.0333, "mean_absolute_difference_as_percent_of_the_mean_size": 7.2, "mean_absolute_difference_in_changes_between_members_as_percent_of_their_mean_size": 5.6}, "r²SCAN-D4 against ωB97M-V": {"on_each_member's_sign": {"agree": 3, "disagree": 0}, "on_each_pair's_order": {"agree": 3, "disagree": 0}, "mean_difference": 0.04, "mean_absolute_difference_as_percent_of_the_mean_size": 9.8, "mean_absolute_difference_in_changes_between_members_as_percent_of_their_mean_size": 8.6}, "B2GP-PLYP-D3(BJ) against ωB97M-V": {"on_each_member's_sign": {"agree": 3, "disagree": 0}, "on_each_pair's_order": {"agree": 3, "disagree": 0}, "mean_difference": 0.04, "mean_absolute_difference_as_percent_of_the_mean_size": 3.9, "mean_absolute_difference_in_changes_between_members_as_percent_of_their_mean_size": 2.6}, "CCSD(T) against ωB97M-V": {"on_each_member's_sign": {"agree": 3, "disagree": 0}, "on_each_pair's_order": {"agree": 3, "disagree": 0}, "mean_difference": -0.02, "mean_absolute_difference_as_percent_of_the_mean_size": 7.2, "mean_absolute_difference_in_changes_between_members_as_percent_of_their_mean_size": 7.5}}}]}